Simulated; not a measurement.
{"formula": "SrGa2B2O7", "space_group": "Cmcm", "property": "infrared spectrum", "method": {"name": "r²SCAN, from the harmonic vibrations at Γ and the Born charges", "program": "dft", "known_error": "In our tests of r²SCAN on 200 measured infrared and Raman lines of 41 crystals, half of the frequencies were within 1.6% and nine in ten within 7%, soft ones worst, but no intensity was compared with a measurement."}, "notes": ["By symmetry, the optical modes are 11Ag + 12B1g + 6B2g + 7B3g, seen in Raman spectra alone; 7B1u + 11B2u + 10B3u, seen in infrared spectra alone; and 5Au, seen in neither.", "The lines are at their harmonic, transverse frequencies. Stability away from Γ wasn't calculated. Intensities are areas, averaged over directions and for a mole of the formula as it's written. A relative one has the largest as 100, and is null where symmetry forbids the line. Brackets give the direction of the field that is absorbed. Only the main shares of the kinetic energy are given. A line with no motion named may still stretch bonds.", "The remaining notes are on the crystal's structure and ground state.", "The gap in r²SCAN is typically 20 to 30% too narrow, by our tests."], "caution": "Some of these results are doubtful; see the notes after them.", "structure": {"cell": {"a": 11.71, "b": 8.372, "c": 5.702}, "sites": [["Sr", "4c", 0, 0.1835, 0.25], ["Ga", "8g", 0.2091, 0.9157, 0.25], ["B", "8g", 0.1093, 0.5961, 0.25], ["O", "4c", 0, 0.6624, 0.25], ["O", "8e", 0.1298, 0, 0], ["O", "8g", 0.1303, 0.4353, 0.25], ["O", "8g", 0.1996, 0.6965, 0.25]], "relaxed_in": "r²SCAN", "starting_structure": "a measured one from the Crystallography Open Database"}, "values": {"infrared_active_lines": 28, "strongest_line_cm-1": 1343, "its_intensity_km_per_mol": 2348, "total_intensity_km_per_mol": 8549, "highest_polar_longitudinal_frequency_cm-1": 1449, "lines": [{"frequency_cm-1": 65, "symmetry": "B1u (∥ c)", "relative_intensity": 3, "raman_active": false, "kinetic_energy": "O 48%, Sr 41%"}, {"frequency_cm-1": 69, "symmetry": "B2g", "relative_intensity": null, "raman_active": true, "kinetic_energy": "Ga 69%, O 30%"}, {"frequency_cm-1": 85, "symmetry": "B3g", "relative_intensity": null, "raman_active": true, "kinetic_energy": "Sr 59%, O 33%"}, {"frequency_cm-1": 96, "symmetry": "B1g", "relative_intensity": null, "raman_active": true, "kinetic_energy": "Sr 66%, Ga 25%"}, {"frequency_cm-1": 123, "symmetry": "B1g", "relative_intensity": null, "raman_active": true, "kinetic_energy": "Ga 52%, O 32%"}, {"frequency_cm-1": 125, "symmetry": "Ag", "relative_intensity": null, "raman_active": true, "kinetic_energy": "Sr 62%, Ga 28%"}, {"frequency_cm-1": 128, "symmetry": "B3g", "relative_intensity": null, "raman_active": true, "kinetic_energy": "O 51%, Sr 34%"}, {"frequency_cm-1": 130, "symmetry": "B1u (∥ c)", "relative_intensity": 0, "raman_active": false, "kinetic_energy": "Ga 37%, Sr 31%, O 27%"}, {"frequency_cm-1": 131, "symmetry": "B3u (∥ a)", "relative_intensity": 3, "raman_active": false, "kinetic_energy": "Sr 62%, Ga 17%, O 15%"}, {"frequency_cm-1": 133, "symmetry": "B2g", "relative_intensity": null, "raman_active": true, "kinetic_energy": "O 84%", "motion": "turns B₂O₅ groups"}, {"frequency_cm-1": 135, "symmetry": "Ag", "relative_intensity": null, "raman_active": true, "kinetic_energy": "Ga 54%, O 32%"}, {"frequency_cm-1": 136, "symmetry": "B2u (∥ b)", "relative_intensity": 0, "raman_active": false, "kinetic_energy": "Sr 50%, Ga 34%"}, {"frequency_cm-1": 157, "symmetry": "Au", "relative_intensity": null, "raman_active": false, "kinetic_energy": "O 92%", "motion": "turns B₂O₅ groups"}, {"frequency_cm-1": 161, "symmetry": "B1g", "relative_intensity": null, "raman_active": true, "kinetic_energy": "Ga 42%, O 28%, Sr 27%"}, {"frequency_cm-1": 168, "symmetry": "B1u (∥ c)", "relative_intensity": 5, "raman_active": false, "kinetic_energy": "O 89%", "motion": "bends B₂O₅ groups"}, {"frequency_cm-1": 175, "symmetry": "B3g", "relative_intensity": null, "raman_active": true, "kinetic_energy": "O 64%, Ga 30%"}, {"frequency_cm-1": 185, "symmetry": "B2u (∥ b)", "relative_intensity": 2, "raman_active": false, "kinetic_energy": "Ga 55%, Sr 24%, O 20%"}, {"frequency_cm-1": 186, "symmetry": "B3u (∥ a)", "relative_intensity": 5, "raman_active": false, "kinetic_energy": "Ga 62%, O 26%"}, {"frequency_cm-1": 206, "symmetry": "Au", "relative_intensity": null, "raman_active": false, "kinetic_energy": "O 64%, Ga 32%"}, {"frequency_cm-1": 212, "symmetry": "B2g", "relative_intensity": null, "raman_active": true, "kinetic_energy": "O 92%", "motion": "bends B₂O₅ groups"}, {"frequency_cm-1": 213, "symmetry": "Ag", "relative_intensity": null, "raman_active": true, "kinetic_energy": "Ga 46%, Sr 32%, O 22%"}, {"frequency_cm-1": 221, "symmetry": "B1u (∥ c)", "relative_intensity": 3, "raman_active": false, "kinetic_energy": "O 98%", "motion": "turns B₂O₅ groups"}, {"frequency_cm-1": 232, "symmetry": "B3g", "relative_intensity": null, "raman_active": true, "kinetic_energy": "O 92%", "motion": "turns B₂O₅ groups"}, {"frequency_cm-1": 279, "symmetry": "B1u (∥ c)", "relative_intensity": 6, "raman_active": false, "kinetic_energy": "O 97%"}, {"frequency_cm-1": 280, "symmetry": "Au", "relative_intensity": null, "raman_active": false, "kinetic_energy": "O 48%, Ga 44%"}, {"frequency_cm-1": 283, "symmetry": "B1g", "relative_intensity": null, "raman_active": true, "kinetic_energy": "O 54%, Ga 35%"}, {"frequency_cm-1": 313, "symmetry": "B2u (∥ b)", "relative_intensity": 4, "raman_active": false, "kinetic_energy": "O 57%, Ga 33%"}, {"frequency_cm-1": 317, "symmetry": "B3g", "relative_intensity": null, "raman_active": true, "kinetic_energy": "O 51%, Ga 41%"}, {"frequency_cm-1": 318, "symmetry": "B2g", "relative_intensity": null, "raman_active": true, "kinetic_energy": "O 93%"}, {"frequency_cm-1": 321, "symmetry": "B3u (∥ a)", "relative_intensity": 1, "raman_active": false, "kinetic_energy": "O 54%, Ga 30%"}, {"frequency_cm-1": 328, "symmetry": "Ag", "relative_intensity": null, "raman_active": true, "kinetic_energy": "O 55%, Ga 35%"}, {"frequency_cm-1": 343, "symmetry": "B2u (∥ b)", "relative_intensity": 29, "raman_active": false, "kinetic_energy": "O 78%, Ga 21%"}, {"frequency_cm-1": 348, "symmetry": "B1g", "relative_intensity": null, "raman_active": true, "kinetic_energy": "O 88%"}, {"frequency_cm-1": 436, "symmetry": "B1g", "relative_intensity": null, "raman_active": true, "kinetic_energy": "O 63%, Ga 19%, B 17%", "motion": "turns B₂O₅ groups"}, {"frequency_cm-1": 448, "symmetry": "B3u (∥ a)", "relative_intensity": 6, "raman_active": false, "kinetic_energy": "O 64%, Ga 18%, B 17%", "motion": "turns B₂O₅ groups"}, {"frequency_cm-1": 466, "symmetry": "Ag", "relative_intensity": null, "raman_active": true, "kinetic_energy": "O 94%"}, {"frequency_cm-1": 468, "symmetry": "Au", "relative_intensity": null, "raman_active": false, "kinetic_energy": "O 76%, Ga 23%", "motion": "stretches Ga–O"}, {"frequency_cm-1": 481, "symmetry": "B2u (∥ b)", "relative_intensity": 3, "raman_active": false, "kinetic_energy": "O 85%", "motion": "bends B₂O₅ groups"}, {"frequency_cm-1": 489, "symmetry": "B3u (∥ a)", "relative_intensity": 20, "raman_active": false, "kinetic_energy": "O 78%, Ga 21%", "motion": "stretches Ga–O"}, {"frequency_cm-1": 497, "symmetry": "Ag", "relative_intensity": null, "raman_active": true, "kinetic_energy": "O 77%", "motion": "bends B₂O₅ groups"}, {"frequency_cm-1": 499, "symmetry": "B2u (∥ b)", "relative_intensity": 0, "raman_active": false, "kinetic_energy": "O 90%", "motion": "bends B₂O₅ groups"}, {"frequency_cm-1": 501, "symmetry": "B3g", "relative_intensity": null, "raman_active": true, "kinetic_energy": "O 80%, Ga 20%", "motion": "stretches Ga–O"}, {"frequency_cm-1": 550, "symmetry": "Ag", "relative_intensity": null, "raman_active": true, "kinetic_energy": "O 80%, Ga 18%", "motion": "stretches Ga–O"}, {"frequency_cm-1": 573, "symmetry": "B1g", "relative_intensity": null, "raman_active": true, "kinetic_energy": "O 84%", "motion": "bends B₂O₅ groups"}, {"frequency_cm-1": 584, "symmetry": "B3u (∥ a)", "relative_intensity": 7, "raman_active": false, "kinetic_energy": "O 83%", "motion": "bends B₂O₅ groups"}, {"frequency_cm-1": 632, "symmetry": "B2g", "relative_intensity": null, "raman_active": true, "kinetic_energy": "B 57%, O 38%", "motion": "bends B₂O₅ groups"}, {"frequency_cm-1": 636, "symmetry": "B1u (∥ c)", "relative_intensity": 49, "raman_active": false, "kinetic_energy": "O 71%, B 20%", "motion": "stretches Ga–O"}, {"frequency_cm-1": 637, "symmetry": "B2g", "relative_intensity": null, "raman_active": true, "kinetic_energy": "O 62%, B 30%", "motion": "stretches Ga–O"}, {"frequency_cm-1": 650, "symmetry": "B1u (∥ c)", "relative_intensity": 0, "raman_active": false, "kinetic_energy": "B 57%, O 40%", "motion": "bends B₂O₅ groups"}, {"frequency_cm-1": 677, "symmetry": "Au", "relative_intensity": null, "raman_active": false, "kinetic_energy": "B 80%, O 20%", "motion": "bends B₂O₅ groups"}, {"frequency_cm-1": 697, "symmetry": "B3g", "relative_intensity": null, "raman_active": true, "kinetic_energy": "B 71%, O 29%", "motion": "bends B₂O₅ groups"}, {"frequency_cm-1": 705, "symmetry": "B2u (∥ b)", "relative_intensity": 1, "raman_active": false, "kinetic_energy": "O 95%", "motion": "bends B₂O₅ groups"}, {"frequency_cm-1": 713, "symmetry": "B1g", "relative_intensity": null, "raman_active": true, "kinetic_energy": "O 82%", "motion": "bends B₂O₅ groups"}, {"frequency_cm-1": 720, "symmetry": "Ag", "relative_intensity": null, "raman_active": true, "kinetic_energy": "O 95%", "motion": "bends B₂O₅ groups"}, {"frequency_cm-1": 743, "symmetry": "B3u (∥ a)", "relative_intensity": 8, "raman_active": false, "kinetic_energy": "O 84%", "motion": "bends B₂O₅ groups"}, {"frequency_cm-1": 750, "symmetry": "B1g", "relative_intensity": null, "raman_active": true, "kinetic_energy": "O 95%", "motion": "stretches Ga–O"}, {"frequency_cm-1": 759, "symmetry": "B2u (∥ b)", "relative_intensity": 4, "raman_active": false, "kinetic_energy": "O 95%", "motion": "stretches Ga–O"}, {"frequency_cm-1": 877, "symmetry": "B2u (∥ b)", "relative_intensity": 2, "raman_active": false, "kinetic_energy": "O 84%, B 16%", "motion": "stretches B–O symmetrically"}, {"frequency_cm-1": 881, "symmetry": "Ag", "relative_intensity": null, "raman_active": true, "kinetic_energy": "O 85%", "motion": "stretches B–O symmetrically"}, {"frequency_cm-1": 1025, "symmetry": "B3u (∥ a)", "relative_intensity": 3, "raman_active": false, "kinetic_energy": "O 93%", "motion": "stretches B–O"}, {"frequency_cm-1": 1031, "symmetry": "B1g", "relative_intensity": null, "raman_active": true, "kinetic_energy": "O 95%", "motion": "stretches B–O"}, {"frequency_cm-1": 1266, "symmetry": "B1g", "relative_intensity": null, "raman_active": true, "kinetic_energy": "B 59%, O 40%", "motion": "stretches B–O antisymmetrically"}, {"frequency_cm-1": 1288, "symmetry": "B3u (∥ a)", "relative_intensity": 94, "raman_active": false, "kinetic_energy": "B 60%, O 40%", "motion": "stretches B–O antisymmetrically"}, {"frequency_cm-1": 1314, "symmetry": "Ag", "relative_intensity": null, "raman_active": true, "kinetic_energy": "B 77%, O 22%", "motion": "stretches B–O"}, {"frequency_cm-1": 1343, "symmetry": "B2u (∥ b)", "relative_intensity": 100, "raman_active": false, "kinetic_energy": "B 75%, O 25%", "motion": "stretches B–O antisymmetrically"}, {"frequency_cm-1": 1353, "symmetry": "B2u (∥ b)", "relative_intensity": 0, "raman_active": false, "kinetic_energy": "B 73%, O 27%", "motion": "stretches B–O symmetrically"}, {"frequency_cm-1": 1363, "symmetry": "B3u (∥ a)", "relative_intensity": 4, "raman_active": false, "kinetic_energy": "B 68%, O 32%", "motion": "stretches B–O antisymmetrically"}, {"frequency_cm-1": 1386, "symmetry": "Ag", "relative_intensity": null, "raman_active": true, "kinetic_energy": "B 71%, O 28%", "motion": "stretches B–O"}, {"frequency_cm-1": 1398, "symmetry": "B1g", "relative_intensity": null, "raman_active": true, "kinetic_energy": "B 68%, O 32%", "motion": "stretches B–O antisymmetrically"}]}, "ground_state": {"method": "r²SCAN", "program": "dft", "energy_above_hull_meV_per_atom": 5, "magnetic_order": "none"}, "notes_on_the_results": {"notes": ["The second strongest line, at 1288 cm⁻¹, is 94% as strong as the strongest, so a small error could make them change places.", "The Born charges, as means over directions and each element's atoms, are 2.53 for Sr, 2.85 for Ga, 2.19 for B and −1.80 for O."]}, "run_times": {"this_property": ["r²SCAN DFPT Γ-point phonons, permittivity and Born charges with their ground state (24 atoms, 36 k-points, 36-point k-mesh for the density and further k-points of its own for the field's response): 41 s on 16 vCPUs (AMD EPYC)."]}}